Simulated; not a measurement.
{"formula": "BaVO3", "space_group": "P1", "property": "shifts of the vibrations at Γ with pressure", "method": {"name": "harmonic modes at Γ, from force constants by displacements in r²SCAN+U, in cells with 2% less and more volume, with the shape and atoms relaxed, in the same magnetic order", "program": "The DFT code, with our own scripts for the modes and their slopes", "known_error": "We haven't tested a magnet's slopes against measurement, but in 14 insulators without moments, half of 62 measured slopes, all under 10 cm⁻¹ per GPa, were met within 0.4."}, "notes": ["A Grüneisen parameter is −d ln ν/d ln V, and a slope is that times the frequency over the bulk modulus, both at zero pressure and 0 K.", "In our tests, two codes' Grüneisen parameters differed by up to 0.15 for lines above 170 cm⁻¹, and mostly by up to 0.4 for those from 90 to 150, and none under 90 was compared. For a line near 90 cm⁻¹ that pressure softens fast, they were −5.9 and −4.4.", "Polar modes are taken at their transverse frequencies.", "The cell's angles change too, so the axes' changes needn't add up to the volume's.", "The remaining notes are on the crystal's structure and ground state.", "In our tests on oxides, the gap in r²SCAN with a U missed measured ones by 0.5 eV on average, and was about as often too wide as too narrow.", "r²SCAN+U can choose the wrong magnetic order, or give one to a crystal that really has none.", "With a U, an order of the d orbitals can distort a crystal far more than it really does."], "caution": "The crystal's structure or ground state is in some doubt; see the notes after the results.", "structure": {"cell": {"a": 5.679, "b": 5.693, "c": 11.625, "alpha": 89.04, "beta": 89.88, "gamma": 60.17}, "sites": [["Ba", "1a", 0, 0, 0], ["Ba", "1a", 0.017, 0.9944, 0.3892], ["Ba", "1a", 0.3292, 0.3336, 0.7924], ["Ba", "1a", 0.6634, 0.6662, 0.5864], ["Ba", "1a", 0.6816, 0.6683, 0.1974], ["V", "1a", 0.0009, 0.9956, 0.7034], ["V", "1a", 0.3218, 0.3363, 0.5157], ["V", "1a", 0.3272, 0.332, 0.0689], ["V", "1a", 0.3725, 0.3291, 0.292], ["V", "1a", 0.6631, 0.6657, 0.8875], ["O", "1a", 0.0514, 0.4766, 0.3988], ["O", "1a", 0.1542, 0.1665, 0.5981], ["O", "1a", 0.1637, 0.6668, 0.596], ["O", "1a", 0.1881, 0.6303, 0.1944], ["O", "1a", 0.1985, 0.186, 0.1873], ["O", "1a", 0.3272, 0.8357, 0.7931], ["O", "1a", 0.4858, 0.0326, 0.39], ["O", "1a", 0.4935, 0.4914, 0.9963], ["O", "1a", 0.4949, 0.4861, 0.3892], ["O", "1a", 0.4972, 0.9987, 0.9884], ["O", "1a", 0.6475, 0.1753, 0.5876], ["O", "1a", 0.6521, 0.1781, 0.1955], ["O", "1a", 0.8286, 0.334, 0.792], ["O", "1a", 0.8334, 0.8476, 0.7839], ["O", "1a", 0.9962, 0.5007, 0.9869]], "relaxed_in": "r²SCAN+U (U = 1 eV on V)", "starting_structure": "a calculated one from the Materials Project"}, "values": {"highest_mode_slope_cm-1_per_GPa": -0.2, "highest_mode_gruneisen_parameter": -0.04, "least_gruneisen_parameter_of_modes_from_50_cm-1": -0.37, "modes": [{"frequency_cm-1": 69, "symmetry": "A", "allowed_in": "Raman and infrared", "gruneisen_parameter": 1.6, "slope_cm-1_per_GPa": 0.9, "kinetic_energy_and_motion": "Ba 63%, V 25%"}, {"frequency_cm-1": 73, "symmetry": "A", "allowed_in": "Raman and infrared", "gruneisen_parameter": 0.9, "slope_cm-1_per_GPa": 0.5, "kinetic_energy_and_motion": "Ba 70%, V 21%"}, {"frequency_cm-1": 80, "symmetry": "A", "allowed_in": "Raman and infrared", "gruneisen_parameter": 3.1, "slope_cm-1_per_GPa": 2.1, "kinetic_energy_and_motion": "Ba 82%"}, {"frequency_cm-1": 82, "symmetry": "A", "allowed_in": "Raman and infrared", "gruneisen_parameter": 2.4, "slope_cm-1_per_GPa": 1.6, "kinetic_energy_and_motion": "Ba 78%"}, {"frequency_cm-1": 84, "symmetry": "A", "allowed_in": "Raman and infrared", "gruneisen_parameter": 2.0, "slope_cm-1_per_GPa": 1.4, "kinetic_energy_and_motion": "Ba 81%"}, {"frequency_cm-1": 90, "symmetry": "A", "allowed_in": "Raman and infrared", "gruneisen_parameter": 2.9, "slope_cm-1_per_GPa": 2.2, "kinetic_energy_and_motion": "Ba 96%"}, {"frequency_cm-1": 95, "symmetry": "A", "allowed_in": "Raman and infrared", "gruneisen_parameter": 2.6, "slope_cm-1_per_GPa": 2.0, "kinetic_energy_and_motion": "Ba 96%"}, {"frequency_cm-1": 106, "symmetry": "A", "allowed_in": "Raman and infrared", "gruneisen_parameter": 2.7, "slope_cm-1_per_GPa": 2.4, "kinetic_energy_and_motion": "Ba 82%"}, {"frequency_cm-1": 113, "symmetry": "A", "allowed_in": "Raman and infrared", "gruneisen_parameter": 1.8, "slope_cm-1_per_GPa": 1.7, "kinetic_energy_and_motion": "Ba 83%"}, {"frequency_cm-1": 115, "symmetry": "A", "allowed_in": "Raman and infrared", "gruneisen_parameter": 1.7, "slope_cm-1_per_GPa": 1.6, "kinetic_energy_and_motion": "Ba 88%"}, {"frequency_cm-1": 120, "symmetry": "A", "allowed_in": "Raman and infrared", "gruneisen_parameter": 2.2, "slope_cm-1_per_GPa": 2.2, "kinetic_energy_and_motion": "Ba 98%"}, {"frequency_cm-1": 121, "symmetry": "A", "allowed_in": "Raman and infrared", "gruneisen_parameter": 2.1, "slope_cm-1_per_GPa": 2.1, "kinetic_energy_and_motion": "Ba 97%"}, {"frequency_cm-1": 144, "symmetry": "A", "allowed_in": "Raman and infrared", "gruneisen_parameter": 2.4, "slope_cm-1_per_GPa": 2.9, "kinetic_energy_and_motion": "Ba 42%, V 35%, O 24%"}, {"frequency_cm-1": 152, "symmetry": "A", "allowed_in": "Raman and infrared", "gruneisen_parameter": 1.5, "slope_cm-1_per_GPa": 1.9, "kinetic_energy_and_motion": "Ba 41%, V 32%, O 26%"}, {"frequency_cm-1": 154, "symmetry": "A", "allowed_in": "Raman and infrared", "gruneisen_parameter": 2.3, "slope_cm-1_per_GPa": 3.0, "kinetic_energy_and_motion": "Ba 60%, O 27%"}, {"frequency_cm-1": 157, "symmetry": "A", "allowed_in": "Raman and infrared", "gruneisen_parameter": 2.9, "slope_cm-1_per_GPa": 3.8, "kinetic_energy_and_motion": "O 54%, Ba 30%, V 16%"}, {"frequency_cm-1": 164, "symmetry": "A", "allowed_in": "Raman and infrared", "gruneisen_parameter": 1.9, "slope_cm-1_per_GPa": 2.6, "kinetic_energy_and_motion": "O 42%, Ba 31%, V 28%"}, {"frequency_cm-1": 167, "symmetry": "A", "allowed_in": "Raman and infrared", "gruneisen_parameter": 2.1, "slope_cm-1_per_GPa": 2.9, "kinetic_energy_and_motion": "O 69%, V 18%"}, {"frequency_cm-1": 171, "symmetry": "A", "allowed_in": "Raman and infrared", "gruneisen_parameter": 2.22, "slope_cm-1_per_GPa": 3.1, "kinetic_energy_and_motion": "O 71%, V 18%"}, {"frequency_cm-1": 172, "symmetry": "A", "allowed_in": "Raman and infrared", "gruneisen_parameter": 2.06, "slope_cm-1_per_GPa": 2.9, "kinetic_energy_and_motion": "O 76%"}, {"frequency_cm-1": 175, "symmetry": "A", "allowed_in": "Raman and infrared", "gruneisen_parameter": 2.22, "slope_cm-1_per_GPa": 3.2, "kinetic_energy_and_motion": "O 56%, V 24%, Ba 19%"}, {"frequency_cm-1": 179, "symmetry": "A", "allowed_in": "Raman and infrared", "gruneisen_parameter": 2.06, "slope_cm-1_per_GPa": 3.0, "kinetic_energy_and_motion": "O 78%"}, {"frequency_cm-1": 184, "symmetry": "A", "allowed_in": "Raman and infrared", "gruneisen_parameter": 1.72, "slope_cm-1_per_GPa": 2.6, "kinetic_energy_and_motion": "O 83%"}, {"frequency_cm-1": 190, "symmetry": "A", "allowed_in": "Raman and infrared", "gruneisen_parameter": 3.63, "slope_cm-1_per_GPa": 5.7, "kinetic_energy_and_motion": "O 52%, V 37%; stretches V–O"}, {"frequency_cm-1": 199, "symmetry": "A", "allowed_in": "Raman and infrared", "gruneisen_parameter": 2.64, "slope_cm-1_per_GPa": 4.3, "kinetic_energy_and_motion": "V 50%, O 46%"}, {"frequency_cm-1": 206, "symmetry": "A", "allowed_in": "Raman and infrared", "gruneisen_parameter": 1.87, "slope_cm-1_per_GPa": 3.2, "kinetic_energy_and_motion": "O 60%, V 36%"}, {"frequency_cm-1": 222, "symmetry": "A", "allowed_in": "Raman and infrared", "gruneisen_parameter": 0.9, "slope_cm-1_per_GPa": 1.7, "kinetic_energy_and_motion": "O 80%, V 18%"}, {"frequency_cm-1": 225, "symmetry": "A", "allowed_in": "Raman and infrared", "gruneisen_parameter": 0.43, "slope_cm-1_per_GPa": 0.8, "kinetic_energy_and_motion": "O 53%, V 44%"}, {"frequency_cm-1": 244, "symmetry": "A", "allowed_in": "Raman and infrared", "gruneisen_parameter": 1.66, "slope_cm-1_per_GPa": 3.4, "kinetic_energy_and_motion": "V 57%, O 42%"}, {"frequency_cm-1": 250, "symmetry": "A", "allowed_in": "Raman and infrared", "gruneisen_parameter": 1.58, "slope_cm-1_per_GPa": 3.3, "kinetic_energy_and_motion": "O 68%, V 31%"}, {"frequency_cm-1": 265, "symmetry": "A", "allowed_in": "Raman and infrared", "gruneisen_parameter": 2.01, "slope_cm-1_per_GPa": 4.4, "kinetic_energy_and_motion": "O 89%"}, {"frequency_cm-1": 268, "symmetry": "A", "allowed_in": "Raman and infrared", "gruneisen_parameter": 1.73, "slope_cm-1_per_GPa": 3.9, "kinetic_energy_and_motion": "O 87%"}, {"frequency_cm-1": 290, "symmetry": "A", "allowed_in": "Raman and infrared", "gruneisen_parameter": 1.75, "slope_cm-1_per_GPa": 4.2, "kinetic_energy_and_motion": "O 70%, V 30%"}, {"frequency_cm-1": 291, "symmetry": "A", "allowed_in": "Raman and infrared", "gruneisen_parameter": 1.17, "slope_cm-1_per_GPa": 2.8, "kinetic_energy_and_motion": "O 74%, V 26%"}, {"frequency_cm-1": 297, "symmetry": "A", "allowed_in": "Raman and infrared", "gruneisen_parameter": 1.26, "slope_cm-1_per_GPa": 3.1, "kinetic_energy_and_motion": "O 60%, V 39%"}, {"frequency_cm-1": 299, "symmetry": "A", "allowed_in": "Raman and infrared", "gruneisen_parameter": 1.46, "slope_cm-1_per_GPa": 3.6, "kinetic_energy_and_motion": "O 65%, V 35%"}, {"frequency_cm-1": 306, "symmetry": "A", "allowed_in": "Raman and infrared", "gruneisen_parameter": 2.05, "slope_cm-1_per_GPa": 5.2, "kinetic_energy_and_motion": "V 60%, O 40%"}, {"frequency_cm-1": 313, "symmetry": "A", "allowed_in": "Raman and infrared", "gruneisen_parameter": 1.05, "slope_cm-1_per_GPa": 2.7, "kinetic_energy_and_motion": "O 82%, V 18%"}, {"frequency_cm-1": 317, "symmetry": "A", "allowed_in": "Raman and infrared", "gruneisen_parameter": 1.4, "slope_cm-1_per_GPa": 3.7, "kinetic_energy_and_motion": "O 62%, V 37%"}, {"frequency_cm-1": 321, "symmetry": "A", "allowed_in": "Raman and infrared", "gruneisen_parameter": 1.42, "slope_cm-1_per_GPa": 3.8, "kinetic_energy_and_motion": "O 84%, V 16%"}, {"frequency_cm-1": 323, "symmetry": "A", "allowed_in": "Raman and infrared", "gruneisen_parameter": 1.57, "slope_cm-1_per_GPa": 4.2, "kinetic_energy_and_motion": "V 66%, O 33%"}, {"frequency_cm-1": 346, "symmetry": "A", "allowed_in": "Raman and infrared", "gruneisen_parameter": 0.99, "slope_cm-1_per_GPa": 2.8, "kinetic_energy_and_motion": "V 70%, O 30%"}, {"frequency_cm-1": 363, "symmetry": "A", "allowed_in": "Raman and infrared", "gruneisen_parameter": 0.99, "slope_cm-1_per_GPa": 3.0, "kinetic_energy_and_motion": "O 91%"}, {"frequency_cm-1": 367, "symmetry": "A", "allowed_in": "Raman and infrared", "gruneisen_parameter": 0.76, "slope_cm-1_per_GPa": 2.3, "kinetic_energy_and_motion": "O 90%"}, {"frequency_cm-1": 378, "symmetry": "A", "allowed_in": "Raman and infrared", "gruneisen_parameter": 1.02, "slope_cm-1_per_GPa": 3.2, "kinetic_energy_and_motion": "O 77%, V 22%"}, {"frequency_cm-1": 394, "symmetry": "A", "allowed_in": "Raman and infrared", "gruneisen_parameter": 0.66, "slope_cm-1_per_GPa": 2.2, "kinetic_energy_and_motion": "O 89%"}, {"frequency_cm-1": 397, "symmetry": "A", "allowed_in": "Raman and infrared", "gruneisen_parameter": 0.76, "slope_cm-1_per_GPa": 2.5, "kinetic_energy_and_motion": "O 88%"}, {"frequency_cm-1": 399, "symmetry": "A", "allowed_in": "Raman and infrared", "gruneisen_parameter": 0.85, "slope_cm-1_per_GPa": 2.8, "kinetic_energy_and_motion": "O 96%"}, {"frequency_cm-1": 401, "symmetry": "A", "allowed_in": "Raman and infrared", "gruneisen_parameter": 0.78, "slope_cm-1_per_GPa": 2.6, "kinetic_energy_and_motion": "O 91%"}, {"frequency_cm-1": 412, "symmetry": "A", "allowed_in": "Raman and infrared", "gruneisen_parameter": 0.89, "slope_cm-1_per_GPa": 3.0, "kinetic_energy_and_motion": "O 73%, V 27%"}, {"frequency_cm-1": 421, "symmetry": "A", "allowed_in": "Raman and infrared", "gruneisen_parameter": 0.8, "slope_cm-1_per_GPa": 2.8, "kinetic_energy_and_motion": "O 74%, V 26%"}, {"frequency_cm-1": 432, "symmetry": "A", "allowed_in": "Raman and infrared", "gruneisen_parameter": 0.5, "slope_cm-1_per_GPa": 1.8, "kinetic_energy_and_motion": "O 74%, V 26%"}, {"frequency_cm-1": 436, "symmetry": "A", "allowed_in": "Raman and infrared", "gruneisen_parameter": 0.57, "slope_cm-1_per_GPa": 2.0, "kinetic_energy_and_motion": "O 81%, V 18%"}, {"frequency_cm-1": 452, "symmetry": "A", "allowed_in": "Raman and infrared", "gruneisen_parameter": 0.46, "slope_cm-1_per_GPa": 1.7, "kinetic_energy_and_motion": "O 92%"}, {"frequency_cm-1": 454, "symmetry": "A", "allowed_in": "Raman and infrared", "gruneisen_parameter": 0.82, "slope_cm-1_per_GPa": 3.1, "kinetic_energy_and_motion": "O 86%"}, {"frequency_cm-1": 460, "symmetry": "A", "allowed_in": "Raman and infrared", "gruneisen_parameter": 0.3, "slope_cm-1_per_GPa": 1.2, "kinetic_energy_and_motion": "O 86%"}, {"frequency_cm-1": 474, "symmetry": "A", "allowed_in": "Raman and infrared", "gruneisen_parameter": 1.38, "slope_cm-1_per_GPa": 5.4, "kinetic_energy_and_motion": "O 92%; stretches V–O"}, {"frequency_cm-1": 475, "symmetry": "A", "allowed_in": "Raman and infrared", "gruneisen_parameter": 1.55, "slope_cm-1_per_GPa": 6.1, "kinetic_energy_and_motion": "O 96%; stretches V–O"}, {"frequency_cm-1": 499, "symmetry": "A", "allowed_in": "Raman and infrared", "gruneisen_parameter": 1.01, "slope_cm-1_per_GPa": 4.2, "kinetic_energy_and_motion": "O 93%; stretches V–O"}, {"frequency_cm-1": 510, "symmetry": "A", "allowed_in": "Raman and infrared", "gruneisen_parameter": 1.13, "slope_cm-1_per_GPa": 4.8, "kinetic_energy_and_motion": "O 94%; stretches V–O"}, {"frequency_cm-1": 528, "symmetry": "A", "allowed_in": "Raman and infrared", "gruneisen_parameter": 1.25, "slope_cm-1_per_GPa": 5.5, "kinetic_energy_and_motion": "O 91%; stretches V–O"}, {"frequency_cm-1": 536, "symmetry": "A", "allowed_in": "Raman and infrared", "gruneisen_parameter": 1.04, "slope_cm-1_per_GPa": 4.6, "kinetic_energy_and_motion": "O 89%; stretches V–O"}, {"frequency_cm-1": 558, "symmetry": "A", "allowed_in": "Raman and infrared", "gruneisen_parameter": 0.25, "slope_cm-1_per_GPa": 1.1, "kinetic_energy_and_motion": "O 78%, V 22%; stretches V–O"}, {"frequency_cm-1": 564, "symmetry": "A", "allowed_in": "Raman and infrared", "gruneisen_parameter": 0.4, "slope_cm-1_per_GPa": 1.9, "kinetic_energy_and_motion": "O 87%; stretches V–O"}, {"frequency_cm-1": 572, "symmetry": "A", "allowed_in": "Raman and infrared", "gruneisen_parameter": 0.2, "slope_cm-1_per_GPa": 0.9, "kinetic_energy_and_motion": "O 77%, V 23%; stretches V–O"}, {"frequency_cm-1": 581, "symmetry": "A", "allowed_in": "Raman and infrared", "gruneisen_parameter": 1.04, "slope_cm-1_per_GPa": 5.0, "kinetic_energy_and_motion": "O 84%, V 15%; stretches V–O"}, {"frequency_cm-1": 603, "symmetry": "A", "allowed_in": "Raman and infrared", "gruneisen_parameter": -0.37, "slope_cm-1_per_GPa": -1.8, "kinetic_energy_and_motion": "O 79%, V 20%; stretches V–O"}, {"frequency_cm-1": 607, "symmetry": "A", "allowed_in": "Raman and infrared", "gruneisen_parameter": -0.17, "slope_cm-1_per_GPa": -0.8, "kinetic_energy_and_motion": "O 87%; stretches V–O"}, {"frequency_cm-1": 660, "symmetry": "A", "allowed_in": "Raman and infrared", "gruneisen_parameter": 0.42, "slope_cm-1_per_GPa": 2.3, "kinetic_energy_and_motion": "O 94%; stretches V–O"}, {"frequency_cm-1": 678, "symmetry": "A", "allowed_in": "Raman and infrared", "gruneisen_parameter": 0.43, "slope_cm-1_per_GPa": 2.4, "kinetic_energy_and_motion": "O 94%; stretches V–O"}, {"frequency_cm-1": 701, "symmetry": "A", "allowed_in": "Raman and infrared", "gruneisen_parameter": -0.35, "slope_cm-1_per_GPa": -2.0, "kinetic_energy_and_motion": "O 92%; stretches V–O"}, {"frequency_cm-1": 712, "symmetry": "A", "allowed_in": "Raman and infrared", "gruneisen_parameter": -0.04, "slope_cm-1_per_GPa": -0.2, "kinetic_energy_and_motion": "O 76%, V 24%; stretches V–O"}], "bulk_modulus_GPa": 121, "percent_change_of_axes_for_1_percent_of_volume": {"a": 0.34, "b": 0.31, "c": 0.34}}, "ground_state": {"method": "r²SCAN+U", "program": "dft", "energy_above_hull_meV_per_atom": 63, "magnetic_order": "antiferromagnetic"}, "notes_on_the_results": {"notes": ["A separate calculation of its harmonic spectrum, by frozen waves, found no imaginary mode at its own wavevectors.", "The remaining notes are on the crystal's structure and ground state.", "The crystal's relaxation began in space group P-3m1 with 25 atoms in the primitive cell, and didn't keep that symmetry.", "The lowest calculated mixture of competing phases rests on the fitted energy of V, with which that metal's compounds are usually off by 0.1 eV for each of its atoms, and seldom by over 0.3. Alloys and other metal-rich compounds of V are left out in r²SCAN+U, and one of them might lower the mixture."]}, "run_times": {"this_property": ["r²SCAN+U relaxation in a fixed cell, 9 runs (50 atoms, 72 k-points, spin-polarised): from 1.8 min (1 step) to 9.0 min (9 steps) on 16 vCPUs (AMD EPYC), summing to 60 min.", "r²SCAN+U finite-difference Γ-point phonons with their ground state, 3 runs (50 atoms, 48 k-points, spin-polarised): 2.4 to 5.4 h each on 16 vCPUs (AMD EPYC), summing to 11 h.", "Together these used 189 vCPU-hours."]}}